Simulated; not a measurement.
{"formula": "Mg5RhAu4", "space_group": "P4/mmm", "property": "electric field gradients and quadrupole couplings", "method": {"name": "r²SCAN", "program": "dft", "known_error": "These runs use's own PAW data, which differ from the ground state's."}, "notes": ["The gradients are for atoms at rest. Vzz is the tensor's principal value of largest size. A coupling is the size of eQVzz/h, for the isotope's tabulated quadrupole moment Q (Stone, IAEA, INDC(NDS)-0833, 2021). A site's number counts its element's sites in the structure's order.", "Spin–orbit coupling is left out, which can move the gradients at and beside Au. In our tests it moved some heavy elements' by next to nothing, and Bi's in Bi₂Se₃ by over half."], "caution": "Some of these results are doubtful; see the notes after them.", "structure": {"cell": {"a": 3.241, "c": 16.066}, "sites": [["Mg", "1a", 0, 0, 0], ["Mg", "2g", 0, 0, 0.2061], ["Mg", "2g", 0, 0, 0.4108], ["Rh", "1d", 0.5, 0.5, 0.5], ["Au", "2h", 0.5, 0.5, 0.1045], ["Au", "2h", 0.5, 0.5, 0.3091]], "relaxed_in": "r²SCAN", "starting_structure": "a calculated one from the Alexandria database"}, "values": {"sites": {"Mg1": {"Vzz_1e21_V_per_m2": -0.17, "asymmetry": 0.0, "isotope": "25Mg", "quadrupole_coupling_size_MHz": 0.84, "highest_NQR_line_MHz": 0.252}, "Mg2": {"Vzz_1e21_V_per_m2": 0.13, "asymmetry": 0.0, "isotope": "25Mg", "quadrupole_coupling_size_MHz": 0.618, "highest_NQR_line_MHz": 0.185}, "Mg3": {"Vzz_1e21_V_per_m2": 0.18, "asymmetry": 0.0, "isotope": "25Mg", "quadrupole_coupling_size_MHz": 0.854, "highest_NQR_line_MHz": 0.256}, "Rh": {"Vzz_1e21_V_per_m2": 2.24, "asymmetry": 0.0}, "Au1": {"Vzz_1e21_V_per_m2": 2.66, "asymmetry": 0.0, "Vzz_axis": "along c", "isotope": "197Au", "quadrupole_coupling_size_MHz": 35.2, "highest_NQR_line_MHz": 17.6}, "Au2": {"Vzz_1e21_V_per_m2": -10.5, "asymmetry": 0.0, "Vzz_axis": "along c (towards a neighbouring Rh)", "isotope": "197Au", "quadrupole_coupling_size_MHz": 139, "highest_NQR_line_MHz": 69.4}}}, "ground_state": {"method": "r²SCAN", "program": "dft", "energy_above_hull_meV_per_atom": 6, "magnetic_order": "none"}, "notes_on_the_results": {"notes": ["By Löwdin's projections in the DFT code, Au1's d orbitals hold 9.83 electrons, and dxy + dx²−y² − (dxz + dyz)/2 − dz² is 0.00, with z along the axis of Vzz; Au2's d orbitals hold 9.83 electrons, and dxy + dx²−y² − (dxz + dyz)/2 − dz² is +0.01, with z along the axis of Vzz. These counts move charge from anions to cations, so they compare only between sites with like neighbours, and to about 0.03 electron. A positive imbalance makes Vzz more positive, but uneven p orbitals, which aren't counted, often outweigh it.", "The gradient at Au1 and Au2 is less sure than the known error says. Those of linear gold(I) were 11 to 38% too small, and those of square-planar gold(III) up to 1.9 mm/s off, most of all where the measured one is near zero.", "At Mg1, Mg2, Mg3 and Rh, a coarser mesh of k-points may change the gradient by up to a quarter, or by 0.04 × 10²¹ V/m² where it is small."]}, "run_times": {"this_property": ["r²SCAN single point with electric field gradients (10 atoms, 2,352 k-points): 39 s on 4 vCPUs (AMD EPYC).", "r²SCAN single point with electric field gradients on a coarser k-mesh as a check (10 atoms, 1,176 k-points): 71 s on 4 vCPUs (Intel Xeon).", "r²SCAN single point (10 atoms, 512 k-points): 21 s on 4 vCPUs (AMD EPYC).", "Together these used 8.7 vCPU-minutes."]}}